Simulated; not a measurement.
{"property": "hyperfine couplings of a paramagnetic defect, as ESR and ENDOR would see them", "host": "α-Al₂O₃", "formula": "Al2O3", "defect": "Mg on a site of Al next to an interstitial Cu", "symbol": "Mg_Al–Cu_i", "charge": -1, "spin_S": "1/2", "method": "Every coupling is calculated by DFT, and not measured, in the plane-wave PAW program VASP 6.6.1 (a patched build), with the tensors as in Szász, Hornos, Marsman and Gali (Phys. Rev. B 88, 075202). Each is under its method's name: the screened hybrid HSE06; DD-PBE0, an unscreened hybrid with a share of 1/ε∞ = 0.322 of exact exchange (with ε∞ from r²SCAN in our DFT code); the meta-GGA r²SCAN; or the GGA PBEsol. With less exact exchange a trapped carrier tends to spread further. The cell has 190 sites, on r²SCAN's lattice from our DFT code, with the Γ point alone, a cutoff of 450 eV and the PAW files Al_GW, Cu_pv, Mg_pv and O. The starting structure and the spin came from an earlier search over sites, shapes and spins, in r²SCAN and HSE06 in our DFT code. HSE06 relaxed it at that spin, aiming at forces under 0.05 eV/Å. Each method was then made self-consistent at that one structure and spin, from HSE06's orbitals. The contact term includes VASP's perturbative term for the core's polarisation at Cu and O, which VASP finds with a GGA's potential in every method. It leaves out the frozen core's polarisation at Al and Mg. The calculation is scalar-relativistic, with no spin–orbit coupling, and so has no g shift and no orbital term. It has no vibrations either. Nuclear spins, moments and abundances are from EasySpin's table, after Stone (IAEA INDC(NDS)-0658 and 0650).", "lab_check": "For transition-metal guests' own nuclei, the method missed its check against 28 measured couplings: HSE06's median error in a coupling's size was 39%, with 8 within 30%. DD-PBE0's was 39%, r²SCAN's 51% and PBEsol's 48%. Even the 16 d³ and d⁵ ions of V to Fe, which have little orbital moment, were all too small in size in HSE06, by 30 to 57%. The 5 d⁷ and d⁸ ions of Co, Ni and Cu, whose orbital term is left out, were all too large, by 15 to 216%. For nuclei other than transition-metal guests' own, the method passed its check against 73 measured couplings of 45 centres: HSE06's median error in a coupling's size was 7%, with 65 within 30%. DD-PBE0's was 7%, r²SCAN's 10% and PBEsol's 19%. HSE06's median error in 16 measured quadrupole couplings' sizes was 8%, and 58 of 71 centres had the point group of their source's model. Signs weren't checked, and many of the measured values were read from abstracts or from others' tables. Another 8 measured centres have no finished calculation.", "known_error": "In tests in HSE06 on a few centres, the largest coupling of the atom with the most spin changed by up to 7% in a cell twice as large (5 centres, in SiC, AlN, Si₃N₄ and HfO₂), by up to 3% with a higher cutoff and finer grids (9 centres), and by under 1% when relaxed further (10). In the first two of those tests, weaker couplings changed by up to 11% and 6%. All of those were at the Γ point. For five more centres in smaller cells of InGaZnO₄, In₂O₃ and ZnO, three of them at a mean-value point, the higher cutoff and finer grids changed none by over 4%. In narrower gaps the spin reaches further, and the errors are larger: for Se⁺ in Si, in PBEsol, 512 sites on a mesh changed the nearest Si's coupling by about 20%, and a weaker one by over a factor of two. Each PAW file was tested on a few small radicals or free ions, against all-electron X2C in PySCF in the same functional, with the coupling's operator by our own code. Each isotope below has VASP's error in a for the worst test with s-like spin, and for the worst with pure p or d spin, whose a comes from polarisation alone, where there was such a test. Those errors are percentages of the all-electron HSE06 value, and a positive one lies on the side away from zero. With p or d spin, much of r²SCAN's and PBEsol's difference from HSE06 in a is this error in the core's treatment, so b and the atoms' spins compare the functionals more fairly. The field gradients weren't tested in that way. Quadrupole couplings of B, Zn, Ga, Ge and In may be somewhat off. Searching 61 defects again, with three times the random moves, found a lower state at 7 of their 183 stable charges (4%).", "definitions": "Couplings are for H = S·A·I, with the state's whole spin S, and include the sign of the isotope's magnetic moment. The isotropic part a is the contact term. The axial part b is half of the dipolar principal value of largest size, so an axial tensor has a + 2b along its axis and a − b across it. At g = 2, 28.0 MHz splits a line by 1 mT. Vzz is the electric field gradient's principal value of largest size, and η is |Vxx − Vyy|/|Vzz|. In the methods other than HSE06, b and Vzz are from the principal values whose axes lie nearest to HSE06's. An atom's spin is the net spin, in electrons, of all the space that is nearer to it than to any other atom, so a vacancy's is shared among its neighbours. The parts by angular momentum are those within its PAW sphere, which misses much of a diffuse orbital and can take in some of a neighbour's. Places are in Å from the defect's middle. They and the axes are in the Cartesian frame of the primitive cell below. A small v is a vacancy.", "notes": ["In the search this charge was never the lowest, at any Fermi level in the gap, so it would be seen only out of equilibrium, as after light or irradiation.", "The quadrupole coupling of Al may be somewhat too small, through its PAW file."], "structure_in_HSE06": {"in_words": "One Cu lies between the sites, with 2 Al at 2.12 to 2.35 Å and 6 O at 2.14 to 2.18 Å. One Mg lies on a 6-fold site of Al, with 6 O at 1.91 to 2.20 Å and 1 Al at 2.48 Å. Those two atoms are 4.60 Å apart.", "atoms_as_element_x_y_z_spin": ["Cu 0.00 0.00 2.30 0.22", "Mg 0.00 0.00 -2.30 0.00", "O -1.02 1.49 -2.91 0.00", "O 1.80 0.13 -2.91 0.00", "O -0.78 -1.63 -2.91 0.00", "Al 0.00 0.00 0.18 0.29", "O -0.88 1.77 1.49 0.11", "O 1.98 -0.12 1.49 0.11", "O -1.10 -1.65 1.49 0.11", "O 0.91 1.40 3.70 0.00", "O -1.67 0.09 3.70 0.00", "O 0.76 -1.49 3.70 0.00", "O -1.54 -0.03 -0.74 0.02", "O 0.74 1.35 -0.74 0.02", "O 0.80 -1.32 -0.74 0.02", "Al 0.00 0.00 4.65 0.00"]}, "spin_on_all_atoms_by_element": {"HSE06": {"Al": 0.32, "Cu": 0.22, "Mg": 0.0, "O": 0.45}, "DD-PBE0": {"Al": 0.33, "Cu": 0.23, "Mg": 0.0, "O": 0.45}, "r²SCAN": {"Al": 0.32, "Cu": 0.22, "Mg": 0.0, "O": 0.46}, "PBEsol": {"Al": 0.3, "Cu": 0.19, "Mg": 0.0, "O": 0.5}}, "isotopes": {"⁶³Cu": {"I": "3/2", "γ/2π_MHz/T": 11.3, "Q_barn": -0.22, "natural_abundance_percent": 69.17, "tests_on_radicals": {"with pure d spin": {"all_electron_a_in_HSE06_MHz": -367, "VASP's_error_percent": {"HSE06": -21, "r²SCAN": 2}}, "with s-like spin": {"all_electron_a_in_HSE06_MHz": 5937, "VASP's_error_percent": {"HSE06": 1, "r²SCAN": 1, "PBEsol": 3}}, "VASP's_error_in_b_in_HSE06_percent": 6}}, "²⁵Mg": {"I": "5/2", "γ/2π_MHz/T": -2.608, "Q_barn": 0.199, "natural_abundance_percent": 10.0, "tests_on_radicals": {"with s-like spin": {"all_electron_a_in_HSE06_MHz": -177, "VASP's_error_percent": {"HSE06": 0, "r²SCAN": -6, "PBEsol": 0}}, "VASP's_error_in_b_in_HSE06_percent": 1}}, "²⁷Al": {"I": "5/2", "γ/2π_MHz/T": 11.103, "Q_barn": 0.1466, "natural_abundance_percent": 100.0, "tests_on_radicals": {"with s-like spin": {"all_electron_a_in_HSE06_MHz": 640, "VASP's_error_percent": {"HSE06": -1, "r²SCAN": -5, "PBEsol": 0}}, "with pure p spin": {"all_electron_a_in_HSE06_MHz": -118, "VASP's_error_percent": {"HSE06": 4, "r²SCAN": 11, "PBEsol": -4}}, "VASP's_error_in_b_in_HSE06_percent": 0}}, "¹⁷O": {"I": "5/2", "γ/2π_MHz/T": -5.774, "Q_barn": -0.0256, "natural_abundance_percent": 0.038, "tests_on_radicals": {"with s-like spin": {"all_electron_a_in_HSE06_MHz": -275, "VASP's_error_percent": {"HSE06": 3, "r²SCAN": 15, "PBEsol": 6}}, "with pure p spin": {"all_electron_a_in_HSE06_MHz": -58.8, "VASP's_error_percent": {"HSE06": 5, "r²SCAN": 69, "PBEsol": 19}}, "VASP's_error_in_b_in_HSE06_percent": 2}}}, "about_the_shells": "No symmetry was imposed on the runs. The approximate point group has those of the crystal's operations that keep the nearby atoms within 0.07 Å (0.2 Å in a flexible network, if its bonds match), and the main spins and their couplings within 15%, in HSE06 or on a mesh if one was run. Spins and tensors are averaged over it, since the supercell and its k-point often have less symmetry than the defect. Where they split like nuclei by more than that, the group found is too low. A shell is the nuclei of one element that lie about as far from the defect's middle and whose principal values match within about 5% of the largest, by symmetry or by chance. Its values are their mean, and its place, neighbours and axis are those of one of them. Only the defect's own atoms, those with the most spin and the most strongly coupled are given, and none that lies nearly as close to the defect's image in the next cell. The values are for one frozen structure, whose spin can be gathered on fewer atoms than ESR finds. A real centre that hops or tunnels between like distortions shows their average, and one on another of the host's sites may differ.", "approximate_point_group": "C3", "shells": [{"nucleus": "⁶³Cu", "count": 1, "role": "the defect's own", "place_Å": "0.00 0.00 2.30", "from_the_nearest_atom_with_the_most_spin_Å": 2.12, "neighbours": "2 Al at 2.12 to 2.35 Å and 6 O at 2.14 to 2.18 Å", "spin_on_each_atom": {"HSE06": 0.222, "DD-PBE0": 0.225, "r²SCAN": 0.219, "PBEsol": 0.192}, "spin_in_its_sphere_in_HSE06": {"s": 0.085, "p": 0.032, "d": 0.028}, "isotropic_a_MHz": {"HSE06": 2248, "DD-PBE0": 2229, "r²SCAN": 2384, "PBEsol": 2111}, "core's_part_of_a_in_HSE06_MHz": 7.2, "axial_b_MHz": {"HSE06": 79.4, "DD-PBE0": 85.0, "r²SCAN": 77.3, "PBEsol": 52.2}, "principal_values_in_HSE06_MHz": [2407, 2169, 2169], "axis_of_b_in_HSE06": "0.00 0.00 1.00", "quadrupole_coupling_eQVzz/h_MHz": {"HSE06": -6.93, "DD-PBE0": -4.16, "r²SCAN": -7.87, "PBEsol": -17.5}, "η_in_HSE06": 0.0}, {"nucleus": "²⁵Mg", "count": 1, "role": "the defect's own", "place_Å": "0.00 0.00 -2.30", "from_the_nearest_atom_with_the_most_spin_Å": 2.48, "neighbours": "6 O at 1.91 to 2.20 Å", "spin_on_each_atom": {"HSE06": 0.001, "DD-PBE0": 0.0, "r²SCAN": 0.001, "PBEsol": 0.001}, "isotropic_a_MHz": {"HSE06": -0.44, "DD-PBE0": -0.3, "r²SCAN": -0.62, "PBEsol": -1.32}, "axial_b_MHz": {"HSE06": -0.08, "DD-PBE0": -0.08, "r²SCAN": -0.07, "PBEsol": -0.06}, "principal_values_in_HSE06_MHz": [-0.6, -0.36, -0.36], "axis_of_b_in_HSE06": "0.00 0.00 1.00", "quadrupole_coupling_eQVzz/h_MHz": {"HSE06": 13.1, "DD-PBE0": 13.1, "r²SCAN": 13.2, "PBEsol": 12.5}, "η_in_HSE06": 0.0}, {"nucleus": "²⁷Al", "count": 1, "role": "the one with the most spin in HSE06", "place_Å": "0.00 0.00 0.18", "neighbours": "3 O at 1.79 Å and 1 Cu at 2.12 Å", "spin_on_each_atom": {"HSE06": 0.288, "DD-PBE0": 0.304, "r²SCAN": 0.271, "PBEsol": 0.205}, "spin_in_its_sphere_in_HSE06": {"s": 0.13, "p": 0.088, "d": 0.007}, "isotropic_a_MHz": {"HSE06": 1246, "DD-PBE0": 1314, "r²SCAN": 1126, "PBEsol": 899}, "axial_b_MHz": {"HSE06": 34.8, "DD-PBE0": 37.2, "r²SCAN": 32.9, "PBEsol": 23.5}, "principal_values_in_HSE06_MHz": [1315, 1211, 1211], "axis_of_b_in_HSE06": "0.00 0.00 1.00", "quadrupole_coupling_eQVzz/h_MHz": {"HSE06": -16.6, "DD-PBE0": -17.3, "r²SCAN": -16.1, "PBEsol": -12.9}, "η_in_HSE06": 0.0}, {"nucleus": "¹⁷O", "count": 3, "place_Å": "-0.88 1.77 1.49", "from_the_nearest_atom_with_the_most_spin_Å": 2.38, "neighbours": "3 Al at 1.79 to 1.88 Å and 1 Cu at 2.14 Å", "spin_on_each_atom": {"HSE06": 0.107, "DD-PBE0": 0.109, "r²SCAN": 0.106, "PBEsol": 0.095}, "spin_in_its_sphere_in_HSE06": {"s": 0.018, "p": 0.07}, "isotropic_a_MHz": {"HSE06": -174, "DD-PBE0": -175, "r²SCAN": -175, "PBEsol": -156}, "core's_part_of_a_in_HSE06_MHz": 9.86, "axial_b_MHz": {"HSE06": -15.2, "DD-PBE0": -15.6, "r²SCAN": -15.1, "PBEsol": -12.9}, "principal_values_in_HSE06_MHz": [-204, -158, -158], "axis_of_b_in_HSE06": "-0.42 0.91 0.04", "quadrupole_coupling_eQVzz/h_MHz": {"HSE06": 2.23, "DD-PBE0": 2.37, "r²SCAN": 2.04, "PBEsol": 1.43}, "η_in_HSE06": 0.94}, {"nucleus": "¹⁷O", "count": 3, "place_Å": "-1.54 -0.03 -0.74", "from_the_nearest_atom_with_the_most_spin_Å": 1.79, "neighbours": "3 Al at 1.79 to 1.85 Å and 1 Mg at 2.20 Å", "spin_on_each_atom": {"HSE06": 0.018, "DD-PBE0": 0.018, "r²SCAN": 0.015, "PBEsol": 0.015}, "spin_in_its_sphere_in_HSE06": {"s": 0.003, "p": 0.01}, "isotropic_a_MHz": {"HSE06": -30.9, "DD-PBE0": -29.9, "r²SCAN": -29.4, "PBEsol": -33.8}, "core's_part_of_a_in_HSE06_MHz": 1.34, "axial_b_MHz": {"HSE06": -2.68, "DD-PBE0": -2.81, "r²SCAN": -2.4, "PBEsol": -1.95}, "principal_values_in_HSE06_MHz": [-36.3, -28.3, -28.2], "axis_of_b_in_HSE06": "0.53 0.10 0.84", "quadrupole_coupling_eQVzz/h_MHz": {"HSE06": 2.84, "DD-PBE0": 2.85, "r²SCAN": 2.7, "PBEsol": 2.62}, "η_in_HSE06": 0.63}, {"nucleus": "¹⁷O", "count": 3, "place_Å": "3.93 -1.44 1.47", "from_the_nearest_atom_with_the_most_spin_Å": 4.38, "neighbours": "4 Al at 1.81 to 2.00 Å", "spin_on_each_atom": {"HSE06": 0.005, "DD-PBE0": 0.005, "r²SCAN": 0.005, "PBEsol": 0.006}, "spin_in_its_sphere_in_HSE06": {"s": 0.001, "p": 0.002}, "isotropic_a_MHz": {"HSE06": -11.4, "DD-PBE0": -9.88, "r²SCAN": -13.7, "PBEsol": -18.9}, "core's_part_of_a_in_HSE06_MHz": 0.2, "axial_b_MHz": {"HSE06": -0.64, "DD-PBE0": -0.63, "r²SCAN": -0.65, "PBEsol": -0.61}, "principal_values_in_HSE06_MHz": [-12.7, -10.8, -10.7], "axis_of_b_in_HSE06": "0.79 -0.61 -0.09", "quadrupole_coupling_eQVzz/h_MHz": {"HSE06": -2.23, "DD-PBE0": -2.24, "r²SCAN": -2.14, "PBEsol": -2.06}, "η_in_HSE06": 0.95}, {"nucleus": "¹⁷O", "count": 3, "place_Å": "0.91 1.40 3.70", "from_the_nearest_atom_with_the_most_spin_Å": 3.9, "neighbours": "4 Al at 1.92 to 2.05 Å and 1 Cu at 2.18 Å", "spin_on_each_atom": {"HSE06": 0.004, "DD-PBE0": 0.003, "r²SCAN": 0.005, "PBEsol": 0.008}, "spin_in_its_sphere_in_HSE06": {"s": 0.001, "p": 0.001}, "isotropic_a_MHz": {"HSE06": -6.79, "DD-PBE0": -4.53, "r²SCAN": -9.89, "PBEsol": -19.9}, "core's_part_of_a_in_HSE06_MHz": 0.03, "axial_b_MHz": {"HSE06": -0.82, "DD-PBE0": -0.79, "r²SCAN": -0.91, "PBEsol": -0.87}, "principal_values_in_HSE06_MHz": [-8.42, -6.15, -5.8], "axis_of_b_in_HSE06": "0.01 0.10 0.99", "quadrupole_coupling_eQVzz/h_MHz": {"HSE06": 1.8, "DD-PBE0": 1.81, "r²SCAN": 1.72, "PBEsol": 1.63}, "η_in_HSE06": 0.45}, {"nucleus": "¹⁷O", "count": 3, "place_Å": "-3.12 -0.12 1.50", "from_the_nearest_atom_with_the_most_spin_Å": 3.39, "neighbours": "4 Al at 1.85 to 1.98 Å", "spin_on_each_atom": {"HSE06": 0.004, "DD-PBE0": 0.004, "r²SCAN": 0.004, "PBEsol": 0.005}, "spin_in_its_sphere_in_HSE06": {"s": 0.001, "p": 0.001}, "isotropic_a_MHz": {"HSE06": -6.29, "DD-PBE0": -5.09, "r²SCAN": -7.33, "PBEsol": -12.6}, "core's_part_of_a_in_HSE06_MHz": -0.01, "axial_b_MHz": {"HSE06": -0.46, "DD-PBE0": -0.47, "r²SCAN": -0.46, "PBEsol": -0.35}, "principal_values_in_HSE06_MHz": [-7.2, -5.84, -5.83], "axis_of_b_in_HSE06": "0.99 0.07 -0.09", "quadrupole_coupling_eQVzz/h_MHz": {"HSE06": 2.61, "DD-PBE0": 2.62, "r²SCAN": 2.5, "PBEsol": 2.44}, "η_in_HSE06": 0.4}], "agreement_between_methods": {"about": "Each is against HSE06. The overlap is 1 − Σ|s − s′|/Σ(|s| + |s′|) over all atoms, and is 1 where their spins are the same. The counts and the mean are over the shells above that have a principal value of 5 MHz or more in HSE06, and the mean is of the changes' sizes, in the principal value whose axis lies nearest to that of HSE06's largest.", "DD-PBE0": {"overlap_of_the_atoms'_spins": 0.98, "shells_with_the_same_sign_of_a": "7 of 7", "same_strongest_shell": true, "mean_change_in_the_largest_principal_value_percent": 9}, "r²SCAN": {"overlap_of_the_atoms'_spins": 0.97, "shells_with_the_same_sign_of_a": "7 of 7", "same_strongest_shell": true, "mean_change_in_the_largest_principal_value_percent": 13}, "PBEsol": {"overlap_of_the_atoms'_spins": 0.85, "shells_with_the_same_sign_of_a": "7 of 7", "same_strongest_shell": true, "mean_change_in_the_largest_principal_value_percent": 50}}, "host_crystal": {"space_group": "R-3c", "primitive_cell_Å": ["-4.7596 0.0000 0.0000", "2.3798 -4.1219 0.0000", "-2.3798 1.3740 4.3321"], "supercell_matrix": [[-2, -3, -1], [0, 2, -1], [3, 0, -1]], "nearest_image_Å": 12.7}, "run_times": ["a rough start in PBEsol or PBEsol+U, an HSE06 relaxation, and the couplings in HSE06 and then in the three other methods, in VASP (191 atoms): 6,123 s on 16 vCPUs (AMD EPYC)."]}